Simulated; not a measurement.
{"formula": "C24H16FeN10Se2", "space_group": "P-1", "property": "Bader charges", "method": {"name": "r²SCAN+rVV10, with Bader's analysis of the density", "program": "our DFT code", "known_error": "In our tests on over 100 crystals, our DFT code's and VASP's mean charges of an element differed by 0.01 e in the median, and by about 0.3 e at most, in perchlorates, where our DFT code's match a calculation with all the electrons."}, "notes": ["Sites are numbered by element in the order of the structure's list, and are given only where an element's atoms differ by 0.05 e or more.", "A Bader charge is not an oxidation state: in a salt it's usually smaller, and in an alloy it also counts how the atoms share the space.", "Our own script averages the atoms' charges, and gives any maximum of the density on a bond between two like atoms of a non-metal or metalloid to those atoms."], "caution": "The crystal's structure or ground state is in some doubt; see the notes after the results.", "values": {"mean_charges_e": {"Fe": 1.36, "C": 0.24, "N": -0.87, "H": 0.1, "Se": -0.04}, "charges_of_unlike_sites_e": {"C1": 0.68, "C2": 0.52, "C3": 0.0, "C4": 0.02, "C5": 0.48, "C6": 0.5, "C7": -0.01, "C8": 0.38, "C9": 0.03, "C10": -0.03, "C11": -0.01, "C12": 0.35, "N1": -1.41, "N2": -0.08, "N3": -0.69, "N4": -1.27, "N5": -0.93, "H1": 0.15, "H2": 0.09, "H3": 0.11, "H4": 0.14, "H5": 0.1, "H6": 0.09, "H7": 0.09, "H8": 0.06}, "mean_basin_volumes_Å3": {"Fe": 8.1, "C": 10.3, "N": 12.5, "H": 6.3, "Se": 40.4}}, "structure": {"cell": {"a": 8.001, "b": 8.492, "c": 9.146, "alpha": 81.56, "beta": 71.43, "gamma": 74.87}, "sites": [["Fe", "1a", 0, 0, 0], ["C", "2i", 0.0075, 0.8003, 0.7435], ["C", "2i", 0.2309, 0.1687, 0.7273], ["C", "2i", 0.2913, 0.4814, 0.8731], ["C", "2i", 0.3449, 0.3538, 0.9713], ["C", "2i", 0.3557, 0.8337, 0.9854], ["C", "2i", 0.3811, 0.9549, 0.8588], ["C", "2i", 0.3934, 0.1907, 0.6225], ["C", "2i", 0.3987, 0.5126, 0.2674], ["C", "2i", 0.4204, 0.5487, 0.7535], ["C", "2i", 0.4446, 0.9097, 0.363], ["C", "2i", 0.4516, 0.0302, 0.2428], ["C", "2i", 0.4691, 0.71, 0.0512], ["N", "2i", 0.0034, 0.1343, 0.1484], ["N", "2i", 0.1745, 0.7137, 0.178], ["N", "2i", 0.1827, 0.8297, 0.0661], ["N", "2i", 0.2222, 0.0541, 0.845], ["N", "2i", 0.348, 0.6408, 0.1703], ["H", "2i", 0.1033, 0.2456, 0.7179], ["H", "2i", 0.1488, 0.5319, 0.8862], ["H", "2i", 0.2469, 0.3018, 0.0632], ["H", "2i", 0.289, 0.468, 0.3522], ["H", "2i", 0.3149, 0.8956, 0.4427], ["H", "2i", 0.3286, 0.1127, 0.2288], ["H", "2i", 0.3754, 0.6498, 0.6776], ["H", "2i", 0.3892, 0.2873, 0.5316], ["Se", "2i", 0.02, 0.6969, 0.5834]], "relaxed_in": "r²SCAN+rVV10", "starting_structure": "a measured one from the Crystallography Open Database"}, "ground_state": {"method": "r²SCAN+rVV10", "program": "our DFT code", "energy_above_hull_meV_per_atom": 263, "magnetic_order": "none"}, "notes_on_the_results": {"notes": ["The remaining notes are on the crystal's structure and ground state.", "In our tests on crystals of molecules, so narrow a gap in r²SCAN+rVV10 was typically 40 to 50% narrower than HSE06's."]}, "run_times": {"this_property": ["Our DFT code, r²SCAN+rVV10 single point with Bader charges (53 atoms, 80 k-points): 64 s on 16 vCPUs (Intel Xeon)."]}}